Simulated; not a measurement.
{"material": "amorphous La₀.₈Al₀.₂O₁.₅ on 4H-SiC", "family": "amorphous insulators on GaN and silicon carbide", "design": {"channel": "4H-SiC", "host": "La", "guest": "Al", "share": 0.2, "nitrogen": 0}, "what": "one periodic stack of amorphous La₀.₈Al₀.₂O₁.₅ and 4H-SiC(0001), with two interfaces", "formula": "Al7La29C120H24O66Si120", "method": "Quenched from the melt with the learned potential PET-MAD, and partly relaxed in r²SCAN with the channel's inner planes held. The barriers use this stack's line-up, HSE06 edges for the channel, and dielectric-dependent PBE0 edges for the vibrating glass. The channel is two mirrored halves, whose backs are capped with hydrogen and face each other across a gap.", "check_against_measurements": {"summary": "Barriers for holes were compared with 18 photoemission values from three groups, mostly of simple oxides on GaN. A change of insulator within one group's values was 0.63 eV off, against 1.03 eV for predicting no change, but among the metal oxides alone it was hardly better than predicting no change. Barriers for electrons failed the same check (1.6 eV off, no better than no change), and oxynitrides, the interface's own dipole and the other properties are unchecked.", "properties": {"barrier for holes": {"bar": "missed, with an error in a change of 0.63 eV, where 0.5 was allowed and predicting no change gives 1.03", "least_change_taken_as_resolved": "0.65 eV"}}, "failed": {"barrier for electrons": "an error in a change of 1.63 eV, against a bar of 0.50 and 1.60 for predicting no change"}}, "known_limit": "Against 12 measured cases on GaN and SiC, ten of this method's conduction edges were within about 0.8 eV, as often high as low. MgO's was about 3 eV too low, and that of an oxide of Al and Ti 1.5 eV too high. So a change in the barrier for electrons between insulators was no better than predicting none.", "caveats": ["By our own rule, a cell is partly crystallised if its cations' strongest Bragg peak is over half a perfect crystal's. Glassy ones have 0.15 to 0.4 of it, and some lie between.", "The hybrid's gaps of these glasses can miss those of real films by about 2 eV either way. Silica's is 9.9 eV against a measured 8.9 (Afanas'ev and Stesmans, 2000), and MgO's barriers on GaN are 2.3 eV for holes and 0.1 for electrons, against a measured 1.2 and 2.8 (Supardan and colleagues, 2019)."], "quench_ps": 13.8, "partly_crystallised": false, "strongest_bragg_peak_of_the_cations": 0.48, "barriers_ev": {"electrons": 0.742, "holes": 1.609}, "r2scan_gap_at_one_k_point_ev": 1.853, "largest_force_left_ev_angstrom": 0.244, "structure_from_learned_potential": {"lattice_angstrom": [[9.228, 5.328, 0.0], [-9.228, 5.328, 0.0], [0.0, 0.0, 45.794]], "sites_fractional": [["Si", 0.999, 0.5027, 0.6007], ["Si", 0.1668, 0.8314, 0.5924], ["Si", 0.0127, 0.0028, 0.5983], ["Si", 0.1736, 0.3344, 0.5992], ["Si", 0.3325, 0.6653, 0.5995], ["Si", 0.3383, 0.1689, 0.5984], ["Si", 0.5048, 0.5043, 0.5998], ["Si", 0.6675, 0.8347, 0.5991], ["Si", 0.4985, 0.9961, 0.5998], ["Si", 0.6707, 0.336, 0.5993], ["Si", 0.8361, 0.674, 0.5973], ["Si", 0.8389, 0.1677, 0.6014], ["C", 0.1663, 0.6632, 0.5844], ["C", 0.3364, 0.0013, 0.5842], ["C", 0.173, 0.1698, 0.5841], ["C", 0.3368, 0.5018, 0.5852], ["C", 0.4995, 0.8325, 0.5851], ["C", 0.5039, 0.3361, 0.5852], ["C", 0.6677, 0.6695, 0.5844], ["C", 0.8397, 0.0017, 0.5864], ["C", 0.6689, 0.1651, 0.5865], ["C", 0.8355, 0.5036, 0.5851], ["C", 0.0026, 0.8354, 0.5825], ["C", 0.0031, 0.3356, 0.5867], ["Si", 0.1662, 0.6653, 0.5432], ["Si", 0.3341, 0.0004, 0.543], ["Si", 0.1677, 0.1676, 0.5434], ["Si", 0.3341, 0.5004, 0.5439], ["Si", 0.4999, 0.8331, 0.5439], ["Si", 0.5007, 0.3342, 0.5439], ["Si", 0.6662, 0.6669, 0.5435], ["Si", 0.8344, 0.0007, 0.5444], ["Si", 0.6672, 0.1661, 0.5445], ["Si", 0.8336, 0.5003, 0.5439], ["Si", 0.0, 0.8337, 0.5422], ["Si", 0.0001, 0.3336, 0.5446], ["C", 0.1667, 0.5, 0.5298], ["C", 0.3333, 0.8333, 0.5298], ["C", 0.1667, 1.0, 0.5298], ["C", 0.3333, 0.3333, 0.5298], ["C", 0.5, 0.6667, 0.5298], ["C", 0.5, 0.1667, 0.5298], ["C", 0.6667, 0.5, 0.5298], ["C", 0.8333, 0.8333, 0.5298], ["C", 0.6667, 1.0, 0.5298], ["C", 0.8333, 0.3333, 0.5298], ["C", 0.0, 0.6667, 0.5298], ["C", 0.0, 0.1667, 0.5298], ["Si", 0.1667, 0.5, 0.4885], ["Si", 0.3333, 0.8333, 0.4885], ["Si", 0.1667, 1.0, 0.4885], ["Si", 0.3333, 0.3333, 0.4885], ["Si", 0.5, 0.6667, 0.4885], ["Si", 0.5, 0.1667, 0.4885], ["Si", 0.6667, 0.5, 0.4885], ["Si", 0.8333, 0.8333, 0.4885], ["Si", 0.6667, 1.0, 0.4885], ["Si", 0.8333, 0.3333, 0.4885], ["Si", 0.0, 0.6667, 0.4885], ["Si", 0.0, 0.1667, 0.4885], ["C", 0.1667, 0.6667, 0.4747], ["C", 0.3333, 0.0, 0.4747], ["C", 0.1667, 0.1667, 0.4747], ["C", 0.3333, 0.5, 0.4747], ["C", 0.5, 0.8333, 0.4747], ["C", 0.5, 0.3333, 0.4747], ["C", 0.6667, 0.6667, 0.4747], ["C", 0.8333, 0.0, 0.4747], ["C", 0.6667, 0.1667, 0.4747], ["C", 0.8333, 0.5, 0.4747], ["C", 0.0, 0.8333, 0.4747], ["C", 0.0, 0.3333, 0.4747], ["Si", 0.1667, 0.6667, 0.4335], ["Si", 0.3333, 0.0, 0.4335], ["Si", 0.1667, 0.1667, 0.4335], ["Si", 0.3333, 0.5, 0.4335], ["Si", 0.5, 0.8333, 0.4335], ["Si", 0.5, 0.3333, 0.4335], ["Si", 0.6667, 0.6667, 0.4335], ["Si", 0.8333, 0.0, 0.4335], ["Si", 0.6667, 0.1667, 0.4335], ["Si", 0.8333, 0.5, 0.4335], ["Si", 0.0, 0.8333, 0.4335], ["Si", 0.0, 0.3333, 0.4335], ["C", 1.0, 0.5, 0.4199], ["C", 0.1667, 0.8333, 0.4199], ["C", 0.0, 0.0, 0.4199], ["C", 0.1667, 0.3333, 0.4199], ["C", 0.3333, 0.6667, 0.4199], ["C", 0.3333, 0.1667, 0.4199], ["C", 0.5, 0.5, 0.4199], ["C", 0.6667, 0.8333, 0.4199], ["C", 0.5, 1.0, 0.4199], ["C", 0.6667, 0.3333, 0.4199], ["C", 0.8333, 0.6667, 0.4199], ["C", 0.8333, 0.1667, 0.4199], ["Si", 1.0, 0.5, 0.3785], ["Si", 0.1667, 0.8333, 0.3785], ["Si", 0.0, 0.0, 0.3785], ["Si", 0.1667, 0.3333, 0.3785], ["Si", 0.3333, 0.6667, 0.3785], ["Si", 0.3333, 0.1667, 0.3785], ["Si", 0.5, 0.5, 0.3785], ["Si", 0.6667, 0.8333, 0.3785], ["Si", 0.5, 1.0, 0.3785], ["Si", 0.6667, 0.3333, 0.3785], ["Si", 0.8333, 0.6667, 0.3785], ["Si", 0.8333, 0.1667, 0.3785], ["C", 0.1667, 0.6667, 0.3647], ["C", 0.3333, 0.0, 0.3647], ["C", 0.1667, 0.1667, 0.3647], ["C", 0.3333, 0.5, 0.3647], ["C", 0.5, 0.8333, 0.3647], ["C", 0.5, 0.3333, 0.3647], ["C", 0.6667, 0.6667, 0.3647], ["C", 0.8333, 0.0, 0.3647], ["C", 0.6667, 0.1667, 0.3647], ["C", 0.8333, 0.5, 0.3647], ["C", 0.0, 0.8333, 0.3647], ["C", 0.0, 0.3333, 0.3647], ["H", 0.1667, 0.6667, 0.3414], ["H", 0.3333, 0.0, 0.3414], ["H", 0.1667, 0.1667, 0.3414], ["H", 0.3333, 0.5, 0.3414], ["H", 0.5, 0.8333, 0.3414], ["H", 0.5, 0.3333, 0.3414], ["H", 0.6667, 0.6667, 0.3414], ["H", 0.8333, 0.0, 0.3414], ["H", 0.6667, 0.1667, 0.3414], ["H", 0.8333, 0.5, 0.3414], ["H", 0.0, 0.8333, 0.3414], ["H", 0.0, 0.3333, 0.3414], ["Si", 0.9919, 0.4958, 0.9998], ["Si", 0.1616, 0.8291, 0.9995], ["Si", 0.9994, 0.0014, 0.0007], ["Si", 0.1682, 0.3362, 0.001], ["Si", 0.3352, 0.6693, 0.9996], ["Si", 0.3329, 0.1661, 0.9987], ["Si", 0.4982, 0.4994, 0.9982], ["Si", 0.6664, 0.8359, 0.9988], ["Si", 0.5022, 0.001, 0.0001], ["Si", 0.6655, 0.3345, 0.0015], ["Si", 0.8291, 0.6649, 0.9976], ["Si", 0.8337, 0.1682, 0.0023], ["C", 0.1636, 0.6636, 0.0131], ["C", 0.3316, 0.9983, 0.0129], ["C", 0.1675, 0.1677, 0.0139], ["C", 0.3342, 0.5017, 0.0136], ["C", 0.5007, 0.8346, 0.014], ["C", 0.4974, 0.333, 0.0134], ["C", 0.6649, 0.6669, 0.0124], ["C", 0.8326, 0.0002, 0.0145], ["C", 0.6671, 0.1684, 0.0144], ["C", 0.8309, 0.5023, 0.0141], ["C", 0.9962, 0.8321, 0.0129], ["C", 0.0005, 0.3348, 0.0147], ["Si", 0.1662, 0.6661, 0.0545], ["Si", 0.3328, 0.9996, 0.0544], ["Si", 0.1671, 0.1668, 0.055], ["Si", 0.3338, 0.5005, 0.0548], ["Si", 0.5001, 0.8333, 0.0549], ["Si", 0.4998, 0.3334, 0.0547], ["Si", 0.6664, 0.6666, 0.0541], ["Si", 0.833, 0.9995, 0.0553], ["Si", 0.6665, 0.1672, 0.0554], ["Si", 0.8326, 0.5006, 0.055], ["Si", 0.9989, 0.8327, 0.0545], ["Si", 0.0005, 0.334, 0.0554], ["C", 0.1667, 0.5, 0.0686], ["C", 0.3333, 0.8333, 0.0686], ["C", 0.1667, 1.0, 0.0686], ["C", 0.3333, 0.3333, 0.0686], ["C", 0.5, 0.6667, 0.0686], ["C", 0.5, 0.1667, 0.0686], ["C", 0.6667, 0.5, 0.0686], ["C", 0.8333, 0.8333, 0.0686], ["C", 0.6667, 1.0, 0.0686], ["C", 0.8333, 0.3333, 0.0686], ["C", 0.0, 0.6667, 0.0686], ["C", 0.0, 0.1667, 0.0686], ["Si", 0.1667, 0.5, 0.11], ["Si", 0.3333, 0.8333, 0.11], ["Si", 0.1667, 1.0, 0.11], ["Si", 0.3333, 0.3333, 0.11], ["Si", 0.5, 0.6667, 0.11], ["Si", 0.5, 0.1667, 0.11], ["Si", 0.6667, 0.5, 0.11], ["Si", 0.8333, 0.8333, 0.11], ["Si", 0.6667, 1.0, 0.11], ["Si", 0.8333, 0.3333, 0.11], ["Si", 0.0, 0.6667, 0.11], ["Si", 0.0, 0.1667, 0.11], ["C", 0.1667, 0.6667, 0.1237], ["C", 0.3333, 0.0, 0.1237], ["C", 0.1667, 0.1667, 0.1237], ["C", 0.3333, 0.5, 0.1237], ["C", 0.5, 0.8333, 0.1237], ["C", 0.5, 0.3333, 0.1237], ["C", 0.6667, 0.6667, 0.1237], ["C", 0.8333, 0.0, 0.1237], ["C", 0.6667, 0.1667, 0.1237], ["C", 0.8333, 0.5, 0.1237], ["C", 0.0, 0.8333, 0.1237], ["C", 0.0, 0.3333, 0.1237], ["Si", 0.1667, 0.6667, 0.165], ["Si", 0.3333, 0.0, 0.165], ["Si", 0.1667, 0.1667, 0.165], ["Si", 0.3333, 0.5, 0.165], ["Si", 0.5, 0.8333, 0.165], ["Si", 0.5, 0.3333, 0.165], ["Si", 0.6667, 0.6667, 0.165], ["Si", 0.8333, 0.0, 0.165], ["Si", 0.6667, 0.1667, 0.165], ["Si", 0.8333, 0.5, 0.165], ["Si", 0.0, 0.8333, 0.165], ["Si", 0.0, 0.3333, 0.165], ["C", 1.0, 0.5, 0.1786], ["C", 0.1667, 0.8333, 0.1786], ["C", 0.0, 0.0, 0.1786], ["C", 0.1667, 0.3333, 0.1786], ["C", 0.3333, 0.6667, 0.1786], ["C", 0.3333, 0.1667, 0.1786], ["C", 0.5, 0.5, 0.1786], ["C", 0.6667, 0.8333, 0.1786], ["C", 0.5, 1.0, 0.1786], ["C", 0.6667, 0.3333, 0.1786], ["C", 0.8333, 0.6667, 0.1786], ["C", 0.8333, 0.1667, 0.1786], ["Si", 1.0, 0.5, 0.2199], ["Si", 0.1667, 0.8333, 0.2199], ["Si", 0.0, 0.0, 0.2199], ["Si", 0.1667, 0.3333, 0.2199], ["Si", 0.3333, 0.6667, 0.2199], ["Si", 0.3333, 0.1667, 0.2199], ["Si", 0.5, 0.5, 0.2199], ["Si", 0.6667, 0.8333, 0.2199], ["Si", 0.5, 1.0, 0.2199], ["Si", 0.6667, 0.3333, 0.2199], ["Si", 0.8333, 0.6667, 0.2199], ["Si", 0.8333, 0.1667, 0.2199], ["C", 0.1667, 0.6667, 0.2337], ["C", 0.3333, 0.0, 0.2337], ["C", 0.1667, 0.1667, 0.2337], ["C", 0.3333, 0.5, 0.2337], ["C", 0.5, 0.8333, 0.2337], ["C", 0.5, 0.3333, 0.2337], ["C", 0.6667, 0.6667, 0.2337], ["C", 0.8333, 0.0, 0.2337], ["C", 0.6667, 0.1667, 0.2337], ["C", 0.8333, 0.5, 0.2337], ["C", 0.0, 0.8333, 0.2337], ["C", 0.0, 0.3333, 0.2337], ["H", 0.1667, 0.6667, 0.2571], ["H", 0.3333, 0.0, 0.2571], ["H", 0.1667, 0.1667, 0.2571], ["H", 0.3333, 0.5, 0.2571], ["H", 0.5, 0.8333, 0.2571], ["H", 0.5, 0.3333, 0.2571], ["H", 0.6667, 0.6667, 0.2571], ["H", 0.8333, 0.0, 0.2571], ["H", 0.6667, 0.1667, 0.2571], ["H", 0.8333, 0.5, 0.2571], ["H", 0.0, 0.8333, 0.2571], ["H", 0.0, 0.3333, 0.2571], ["O", 0.914, 0.9594, 0.7469], ["La", 0.5174, 0.7743, 0.8027], ["La", 0.7375, 0.431, 0.9268], ["O", 0.956, 0.0006, 0.86], ["La", 0.6465, 0.1587, 0.6683], ["Al", 0.1363, 0.0681, 0.8701], ["O", 0.6709, 0.846, 0.9635], ["Al", 0.3116, 0.4706, 0.7374], ["O", 0.1494, 0.819, 0.9642], ["O", 0.156, 0.0775, 0.7857], ["O", 0.1313, 0.7713, 0.9041], ["La", 0.0596, 0.3726, 0.6691], ["O", 0.9851, 0.7903, 0.817], ["O", 0.7398, 0.8558, 0.9033], ["O", 0.1338, 0.5182, 0.8405], ["O", 0.8459, 0.1688, 0.6377], ["O", 0.7285, 0.0734, 0.8668], ["O", 0.2503, 0.9273, 0.7457], ["O", 0.5478, 0.4738, 0.904], ["O", 0.6796, 0.3413, 0.6346], ["La", 0.1022, 0.6879, 0.727], ["O", 0.4899, 0.4917, 0.9629], ["O", 0.5848, 0.1902, 0.9119], ["La", 0.6936, 0.0456, 0.9254], ["O", 0.6905, 0.699, 0.6894], ["O", 0.1869, 0.3295, 0.6346], ["O", 0.5951, 0.3588, 0.6884], ["La", 0.5164, 0.6742, 0.9274], ["O", 0.4639, 0.9591, 0.8185], ["Al", 0.7661, 0.926, 0.8677], ["O", 0.5969, 0.3407, 0.7848], ["O", 0.1574, 0.3274, 0.9649], ["Al", 0.4965, 0.4321, 0.7828], ["O", 0.6723, 0.7914, 0.8411], ["O", 0.8259, 0.6579, 0.9618], ["O", 0.4786, 0.9834, 0.6355], ["O", 0.0281, 0.7732, 0.6883], ["O", 0.43, 0.3993, 0.7458], ["La", 0.0121, 0.2969, 0.8691], ["La", 0.1126, 0.4384, 0.7924], ["La", 0.3846, 0.3311, 0.6692], ["O", 0.2499, 0.0511, 0.8435], ["O", 0.3561, 0.6114, 0.7632], ["La", 0.9476, 0.8347, 0.9241], ["O", 0.8582, 0.3382, 0.699], ["O", 0.4624, 0.8825, 0.9053], ["O", 0.9994, 0.0179, 0.9647], ["O", 0.9428, 0.4408, 0.8981], ["O", 0.5183, 0.0105, 0.9651], ["O", 0.1802, 0.0492, 0.9057], ["La", 0.4815, 0.7389, 0.672], ["O", 0.3427, 0.1581, 0.6338], ["O", 0.8492, 0.7055, 0.6319], ["La", 0.145, 0.586, 0.9307], ["O", 0.8129, 0.4614, 0.8347], ["La", 0.8405, 0.1412, 0.7321], ["La", 0.7182, 0.7385, 0.7368], ["O", 0.5111, 0.2811, 0.8517], ["La", 0.4863, 0.0514, 0.8672], ["La", 0.2175, 0.9127, 0.6568], ["O", 0.9454, 0.2181, 0.8172], ["Al", 0.3441, 0.251, 0.8382], ["La", 0.6609, 0.3462, 0.7349], ["Al", 0.3822, 0.9945, 0.7176], ["La", 0.1605, 0.1152, 0.7359], ["O", 0.135, 0.3273, 0.7479], ["La", 0.865, 0.9393, 0.6668], ["O", 0.3429, 0.6744, 0.9643], ["O", 0.5648, 0.1037, 0.7258], ["La", 0.2241, 0.9105, 0.7979], ["O", 0.8421, 0.6066, 0.7374], ["O", 0.2818, 0.499, 0.9099], ["O", 0.3181, 0.0932, 0.6961], ["O", 0.0438, 0.9986, 0.6329], ["O", 0.6614, 0.8395, 0.6345], ["O", 0.3326, 0.8378, 0.696], ["O", 0.0952, 0.6541, 0.7777], ["La", 0.7127, 0.1979, 0.8075], ["O", 0.8463, 0.1712, 0.9666], ["La", 0.3162, 0.3114, 0.9216], ["La", 0.8051, 0.5573, 0.6688], ["O", 0.697, 0.9763, 0.6947], ["La", 0.8514, 0.5778, 0.7908], ["La", 0.3311, 0.9745, 0.9331], ["La", 0.6429, 0.535, 0.8577], ["O", 0.3185, 0.6628, 0.6349], ["O", 0.9646, 0.4786, 0.9648], ["O", 0.9799, 0.1721, 0.9146], ["O", 0.7051, 0.9736, 0.783], ["O", 0.2263, 0.26, 0.8652], ["O", 0.831, 0.6314, 0.8909], ["Al", 0.0011, 0.1761, 0.9514], ["O", 0.9966, 0.5116, 0.6364], ["O", 0.5102, 0.5095, 0.6353], ["O", 0.3118, 0.5016, 0.6992], ["O", 0.3337, 0.167, 0.9632], ["La", 0.0216, 0.6376, 0.8619], ["O", 0.0194, 0.1565, 0.6959], ["La", 0.9264, 0.9872, 0.8044], ["O", 0.3783, 0.3871, 0.8125], ["O", 0.6358, 0.6212, 0.7851], ["O", 0.8485, 0.3292, 0.769]]}, "structure_after_r2scan": {"lattice_angstrom": [[9.228, 5.328, 0.0], [-9.228, 5.328, 0.0], [0.0, 0.0, 45.794]], "sites_fractional": [["Si", 0.9983, 0.5027, 0.6003], ["Si", 0.1673, 0.8322, 0.5877], ["Si", 0.0148, 0.0042, 0.5979], ["Si", 0.1736, 0.3359, 0.5989], ["Si", 0.3354, 0.6677, 0.5998], ["Si", 0.3387, 0.1723, 0.5984], ["Si", 0.5047, 0.5051, 0.5998], ["Si", 0.6692, 0.836, 0.599], ["Si", 0.502, 0.9978, 0.6], ["Si", 0.6716, 0.3373, 0.5994], ["Si", 0.8355, 0.6725, 0.597], ["Si", 0.8399, 0.1688, 0.6013], ["C", 0.1679, 0.6652, 0.5847], ["C", 0.3364, 0.0016, 0.5849], ["C", 0.1736, 0.1714, 0.5838], ["C", 0.3371, 0.5034, 0.5852], ["C", 0.5013, 0.8341, 0.5851], ["C", 0.5048, 0.3371, 0.5852], ["C", 0.668, 0.67, 0.5845], ["C", 0.8412, 0.0027, 0.5864], ["C", 0.6698, 0.1666, 0.5865], ["C", 0.8356, 0.5037, 0.5847], ["C", 0.0028, 0.8352, 0.5822], ["C", 0.0034, 0.3366, 0.5864], ["Si", 0.1664, 0.6648, 0.5426], ["Si", 0.3348, 0.0012, 0.5425], ["Si", 0.1679, 0.1683, 0.5433], ["Si", 0.3346, 0.5008, 0.5441], ["Si", 0.5007, 0.8332, 0.544], ["Si", 0.5008, 0.3348, 0.5441], ["Si", 0.6658, 0.6665, 0.5437], ["Si", 0.8349, 0.0011, 0.5444], ["Si", 0.6678, 0.1662, 0.5446], ["Si", 0.833, 0.4997, 0.5438], ["Si", 0.9992, 0.8334, 0.5416], ["Si", 0.9998, 0.3334, 0.5446], ["C", 0.1667, 0.5, 0.5298], ["C", 0.3333, 0.8333, 0.5298], ["C", 0.1667, 1.0, 0.5298], ["C", 0.3333, 0.3333, 0.5298], ["C", 0.5, 0.6667, 0.5298], ["C", 0.5, 0.1667, 0.5298], ["C", 0.6667, 0.5, 0.5298], ["C", 0.8333, 0.8333, 0.5298], ["C", 0.6667, 1.0, 0.5298], ["C", 0.8333, 0.3333, 0.5298], ["C", 0.0, 0.6667, 0.5298], ["C", 0.0, 0.1667, 0.5298], ["Si", 0.1667, 0.5, 0.4885], ["Si", 0.3333, 0.8333, 0.4885], ["Si", 0.1667, 1.0, 0.4885], ["Si", 0.3333, 0.3333, 0.4885], ["Si", 0.5, 0.6667, 0.4885], ["Si", 0.5, 0.1667, 0.4885], ["Si", 0.6667, 0.5, 0.4885], ["Si", 0.8333, 0.8333, 0.4885], ["Si", 0.6667, 1.0, 0.4885], ["Si", 0.8333, 0.3333, 0.4885], ["Si", 0.0, 0.6667, 0.4885], ["Si", 0.0, 0.1667, 0.4885], ["C", 0.1667, 0.6667, 0.4747], ["C", 0.3333, 0.0, 0.4747], ["C", 0.1667, 0.1667, 0.4747], ["C", 0.3333, 0.5, 0.4747], ["C", 0.5, 0.8333, 0.4747], ["C", 0.5, 0.3333, 0.4747], ["C", 0.6667, 0.6667, 0.4747], ["C", 0.8333, 0.0, 0.4747], ["C", 0.6667, 0.1667, 0.4747], ["C", 0.8333, 0.5, 0.4747], ["C", 0.0, 0.8333, 0.4747], ["C", 0.0, 0.3333, 0.4747], ["Si", 0.1667, 0.6667, 0.4335], ["Si", 0.3333, 0.0, 0.4335], ["Si", 0.1667, 0.1667, 0.4335], ["Si", 0.3333, 0.5, 0.4335], ["Si", 0.5, 0.8333, 0.4335], ["Si", 0.5, 0.3333, 0.4335], ["Si", 0.6667, 0.6667, 0.4335], ["Si", 0.8333, 0.0, 0.4335], ["Si", 0.6667, 0.1667, 0.4335], ["Si", 0.8333, 0.5, 0.4335], ["Si", 0.0, 0.8333, 0.4335], ["Si", 0.0, 0.3333, 0.4335], ["C", 1.0, 0.5, 0.4199], ["C", 0.1667, 0.8333, 0.4199], ["C", 0.0, 0.0, 0.4199], ["C", 0.1667, 0.3333, 0.4199], ["C", 0.3333, 0.6667, 0.4199], ["C", 0.3333, 0.1667, 0.4199], ["C", 0.5, 0.5, 0.4199], ["C", 0.6667, 0.8333, 0.4199], ["C", 0.5, 1.0, 0.4199], ["C", 0.6667, 0.3333, 0.4199], ["C", 0.8333, 0.6667, 0.4199], ["C", 0.8333, 0.1667, 0.4199], ["Si", 1.0, 0.5, 0.3785], ["Si", 0.1667, 0.8333, 0.3785], ["Si", 0.0, 0.0, 0.3785], ["Si", 0.1667, 0.3333, 0.3785], ["Si", 0.3333, 0.6667, 0.3785], ["Si", 0.3333, 0.1667, 0.3785], ["Si", 0.5, 0.5, 0.3785], ["Si", 0.6667, 0.8333, 0.3785], ["Si", 0.5, 1.0, 0.3785], ["Si", 0.6667, 0.3333, 0.3785], ["Si", 0.8333, 0.6667, 0.3785], ["Si", 0.8333, 0.1667, 0.3785], ["C", 0.1667, 0.6667, 0.3647], ["C", 0.3333, 0.0, 0.3647], ["C", 0.1667, 0.1667, 0.3647], ["C", 0.3333, 0.5, 0.3647], ["C", 0.5, 0.8333, 0.3647], ["C", 0.5, 0.3333, 0.3647], ["C", 0.6667, 0.6667, 0.3647], ["C", 0.8333, 0.0, 0.3647], ["C", 0.6667, 0.1667, 0.3647], ["C", 0.8333, 0.5, 0.3647], ["C", 0.0, 0.8333, 0.3647], ["C", 0.0, 0.3333, 0.3647], ["H", 0.1667, 0.6667, 0.3414], ["H", 0.3333, 0.0, 0.3414], ["H", 0.1667, 0.1667, 0.3414], ["H", 0.3333, 0.5, 0.3414], ["H", 0.5, 0.8333, 0.3414], ["H", 0.5, 0.3333, 0.3414], ["H", 0.6667, 0.6667, 0.3414], ["H", 0.8333, 0.0, 0.3414], ["H", 0.6667, 0.1667, 0.3414], ["H", 0.8333, 0.5, 0.3414], ["H", 0.0, 0.8333, 0.3414], ["H", 0.0, 0.3333, 0.3414], ["Si", 0.9906, 0.4931, 0.9996], ["Si", 0.1602, 0.8277, 0.9997], ["Si", 0.9972, 0.9998, 0.0006], ["Si", 0.1651, 0.3333, 0.0009], ["Si", 0.3314, 0.6665, 0.9992], ["Si", 0.329, 0.1623, 0.9988], ["Si", 0.496, 0.4997, 0.9977], ["Si", 0.6632, 0.8339, 0.9981], ["Si", 0.4974, 0.9982, 0.9996], ["Si", 0.6634, 0.3323, 0.0083], ["Si", 0.827, 0.6652, 0.9971], ["Si", 0.8321, 0.1658, 0.002], ["C", 0.161, 0.6614, 0.0131], ["C", 0.3298, 0.997, 0.0132], ["C", 0.1657, 0.166, 0.0139], ["C", 0.3317, 0.4994, 0.0133], ["C", 0.4979, 0.833, 0.0135], ["C", 0.4956, 0.3318, 0.013], ["C", 0.6629, 0.6656, 0.0121], ["C", 0.8298, 0.9979, 0.0142], ["C", 0.6646, 0.1655, 0.0143], ["C", 0.8293, 0.5013, 0.0139], ["C", 0.9944, 0.8307, 0.0127], ["C", 0.9979, 0.3324, 0.0146], ["Si", 0.1661, 0.6654, 0.0544], ["Si", 0.332, 0.9987, 0.0544], ["Si", 0.1664, 0.166, 0.0548], ["Si", 0.3334, 0.5005, 0.0545], ["Si", 0.4992, 0.8328, 0.0544], ["Si", 0.4986, 0.3333, 0.0554], ["Si", 0.666, 0.667, 0.0538], ["Si", 0.8327, 0.999, 0.0549], ["Si", 0.6663, 0.1657, 0.056], ["Si", 0.8333, 0.5014, 0.0556], ["Si", 0.9983, 0.8328, 0.0543], ["Si", 0.0006, 0.3336, 0.0553], ["C", 0.1667, 0.5, 0.0686], ["C", 0.3333, 0.8333, 0.0686], ["C", 0.1667, 1.0, 0.0686], ["C", 0.3333, 0.3333, 0.0686], ["C", 0.5, 0.6667, 0.0686], ["C", 0.5, 0.1667, 0.0686], ["C", 0.6667, 0.5, 0.0686], ["C", 0.8333, 0.8333, 0.0686], ["C", 0.6667, 1.0, 0.0686], ["C", 0.8333, 0.3333, 0.0686], ["C", 0.0, 0.6667, 0.0686], ["C", 0.0, 0.1667, 0.0686], ["Si", 0.1667, 0.5, 0.11], ["Si", 0.3333, 0.8333, 0.11], ["Si", 0.1667, 1.0, 0.11], ["Si", 0.3333, 0.3333, 0.11], ["Si", 0.5, 0.6667, 0.11], ["Si", 0.5, 0.1667, 0.11], ["Si", 0.6667, 0.5, 0.11], ["Si", 0.8333, 0.8333, 0.11], ["Si", 0.6667, 1.0, 0.11], ["Si", 0.8333, 0.3333, 0.11], ["Si", 0.0, 0.6667, 0.11], ["Si", 0.0, 0.1667, 0.11], ["C", 0.1667, 0.6667, 0.1237], ["C", 0.3333, 0.0, 0.1237], ["C", 0.1667, 0.1667, 0.1237], ["C", 0.3333, 0.5, 0.1237], ["C", 0.5, 0.8333, 0.1237], ["C", 0.5, 0.3333, 0.1237], ["C", 0.6667, 0.6667, 0.1237], ["C", 0.8333, 0.0, 0.1237], ["C", 0.6667, 0.1667, 0.1237], ["C", 0.8333, 0.5, 0.1237], ["C", 0.0, 0.8333, 0.1237], ["C", 0.0, 0.3333, 0.1237], ["Si", 0.1667, 0.6667, 0.165], ["Si", 0.3333, 0.0, 0.165], ["Si", 0.1667, 0.1667, 0.165], ["Si", 0.3333, 0.5, 0.165], ["Si", 0.5, 0.8333, 0.165], ["Si", 0.5, 0.3333, 0.165], ["Si", 0.6667, 0.6667, 0.165], ["Si", 0.8333, 0.0, 0.165], ["Si", 0.6667, 0.1667, 0.165], ["Si", 0.8333, 0.5, 0.165], ["Si", 0.0, 0.8333, 0.165], ["Si", 0.0, 0.3333, 0.165], ["C", 1.0, 0.5, 0.1786], ["C", 0.1667, 0.8333, 0.1786], ["C", 0.0, 0.0, 0.1786], ["C", 0.1667, 0.3333, 0.1786], ["C", 0.3333, 0.6667, 0.1786], ["C", 0.3333, 0.1667, 0.1786], ["C", 0.5, 0.5, 0.1786], ["C", 0.6667, 0.8333, 0.1786], ["C", 0.5, 1.0, 0.1786], ["C", 0.6667, 0.3333, 0.1786], ["C", 0.8333, 0.6667, 0.1786], ["C", 0.8333, 0.1667, 0.1786], ["Si", 1.0, 0.5, 0.2199], ["Si", 0.1667, 0.8333, 0.2199], ["Si", 0.0, 0.0, 0.2199], ["Si", 0.1667, 0.3333, 0.2199], ["Si", 0.3333, 0.6667, 0.2199], ["Si", 0.3333, 0.1667, 0.2199], ["Si", 0.5, 0.5, 0.2199], ["Si", 0.6667, 0.8333, 0.2199], ["Si", 0.5, 1.0, 0.2199], ["Si", 0.6667, 0.3333, 0.2199], ["Si", 0.8333, 0.6667, 0.2199], ["Si", 0.8333, 0.1667, 0.2199], ["C", 0.1667, 0.6667, 0.2337], ["C", 0.3333, 0.0, 0.2337], ["C", 0.1667, 0.1667, 0.2337], ["C", 0.3333, 0.5, 0.2337], ["C", 0.5, 0.8333, 0.2337], ["C", 0.5, 0.3333, 0.2337], ["C", 0.6667, 0.6667, 0.2337], ["C", 0.8333, 0.0, 0.2337], ["C", 0.6667, 0.1667, 0.2337], ["C", 0.8333, 0.5, 0.2337], ["C", 0.0, 0.8333, 0.2337], ["C", 0.0, 0.3333, 0.2337], ["H", 0.1667, 0.6667, 0.2571], ["H", 0.3333, 0.0, 0.2571], ["H", 0.1667, 0.1667, 0.2571], ["H", 0.3333, 0.5, 0.2571], ["H", 0.5, 0.8333, 0.2571], ["H", 0.5, 0.3333, 0.2571], ["H", 0.6667, 0.6667, 0.2571], ["H", 0.8333, 0.0, 0.2571], ["H", 0.6667, 0.1667, 0.2571], ["H", 0.8333, 0.5, 0.2571], ["H", 0.0, 0.8333, 0.2571], ["H", 0.0, 0.3333, 0.2571], ["O", 0.9577, 0.9969, 0.7498], ["La", 0.5248, 0.7833, 0.7991], ["La", 0.7344, 0.4344, 0.9221], ["O", 0.9455, 0.9735, 0.8613], ["La", 0.6503, 0.1678, 0.6692], ["Al", 0.1336, 0.0432, 0.8679], ["O", 0.6644, 0.8408, 0.9626], ["Al", 0.2974, 0.4832, 0.7363], ["O", 0.151, 0.8184, 0.9645], ["O", 0.2162, 0.1353, 0.795], ["O", 0.104, 0.7624, 0.9069], ["La", 0.0674, 0.3869, 0.6689], ["O", 0.9805, 0.8242, 0.8084], ["O", 0.7214, 0.8441, 0.903], ["O", 0.1204, 0.526, 0.8416], ["O", 0.8472, 0.1694, 0.6376], ["O", 0.7196, 0.0583, 0.8668], ["O", 0.2589, 0.9451, 0.7458], ["O", 0.5273, 0.4576, 0.9013], ["O", 0.6835, 0.3451, 0.6346], ["La", 0.1165, 0.7, 0.7279], ["O", 0.4867, 0.4883, 0.9624], ["O", 0.577, 0.1879, 0.9085], ["La", 0.6851, 0.0428, 0.924], ["O", 0.7, 0.7163, 0.6889], ["O", 0.1851, 0.3309, 0.6343], ["O", 0.5934, 0.3665, 0.6881], ["La", 0.5029, 0.6685, 0.9267], ["O", 0.4729, 0.9694, 0.8154], ["Al", 0.7565, 0.9113, 0.867], ["O", 0.5908, 0.3614, 0.7818], ["O", 0.1501, 0.322, 0.9648], ["Al", 0.4942, 0.4552, 0.7785], ["O", 0.6603, 0.777, 0.84], ["O", 0.8226, 0.6552, 0.9613], ["O", 0.4835, 0.988, 0.6357], ["O", 0.0438, 0.7676, 0.6862], ["O", 0.4073, 0.4018, 0.7437], ["La", 0.0159, 0.3008, 0.8693], ["La", 0.1052, 0.455, 0.7937], ["La", 0.379, 0.3327, 0.6691], ["O", 0.2143, 0.9491, 0.8513], ["O", 0.3403, 0.6243, 0.7611], ["La", 0.9343, 0.8381, 0.9234], ["O", 0.8632, 0.349, 0.6985], ["O", 0.4466, 0.8679, 0.9064], ["O", 0.9964, 0.0167, 0.9646], ["O", 0.9336, 0.4405, 0.8967], ["O", 0.5144, 0.0156, 0.9647], ["O", 0.1778, 0.0566, 0.9053], ["La", 0.4892, 0.7459, 0.6721], ["O", 0.3455, 0.1631, 0.6337], ["O", 0.8532, 0.7069, 0.6313], ["La", 0.1343, 0.5819, 0.9305], ["O", 0.7934, 0.4722, 0.8327], ["La", 0.8535, 0.1614, 0.7345], ["La", 0.7502, 0.784, 0.7357], ["O", 0.4763, 0.2468, 0.8397], ["La", 0.4696, 0.0333, 0.8653], ["La", 0.2277, 0.9188, 0.6566], ["O", 0.9379, 0.2332, 0.8181], ["Al", 0.3248, 0.2543, 0.8241], ["La", 0.6741, 0.3673, 0.734], ["Al", 0.3909, 0.0069, 0.7178], ["La", 0.186, 0.1438, 0.7362], ["O", 0.1225, 0.3398, 0.7477], ["La", 0.8757, 0.9618, 0.6656], ["O", 0.3345, 0.6672, 0.9638], ["O", 0.5733, 0.1223, 0.7249], ["La", 0.2306, 0.9168, 0.7989], ["O", 0.8593, 0.6282, 0.7359], ["O", 0.2594, 0.482, 0.9077], ["O", 0.3216, 0.0964, 0.6948], ["O", 0.05, 0.9962, 0.6321], ["O", 0.6649, 0.8448, 0.6344], ["O", 0.3503, 0.8539, 0.6962], ["O", 0.0951, 0.6685, 0.7792], ["La", 0.6958, 0.2343, 0.8099], ["O", 0.8386, 0.1669, 0.9663], ["La", 0.3063, 0.3026, 0.9231], ["La", 0.8081, 0.5668, 0.6692], ["O", 0.7172, 0.9906, 0.6971], ["La", 0.8504, 0.6037, 0.7889], ["La", 0.322, 0.9704, 0.9323], ["La", 0.6104, 0.5182, 0.8549], ["O", 0.3211, 0.6686, 0.6351], ["O", 0.9569, 0.4727, 0.965], ["O", 0.9686, 0.164, 0.9145], ["O", 0.7173, 0.9604, 0.7763], ["O", 0.2039, 0.2216, 0.8538], ["O", 0.8111, 0.6258, 0.8889], ["Al", 0.9924, 0.172, 0.9512], ["O", 0.9991, 0.5144, 0.6357], ["O", 0.5078, 0.5103, 0.6354], ["O", 0.3025, 0.5163, 0.6982], ["O", 0.3328, 0.1654, 0.9635], ["La", 0.0144, 0.6526, 0.8623], ["O", 0.0505, 0.1724, 0.6946], ["La", 0.9379, 0.0169, 0.8051], ["O", 0.3974, 0.4355, 0.811], ["O", 0.6353, 0.6393, 0.7769], ["O", 0.8434, 0.3444, 0.7698]]}, "definitions": "The barrier for holes is the channel's valence edge less the insulator's, and that for electrons is the insulator's conduction edge less the channel's. By our own rule, the glass's valence edge passes over one filled level for every 20 anions, which in oxides usually puts it 0.2 to 0.7 eV under the highest, and with nitrogen can put it further. Its conduction edge passes over up to as many empty levels that are spread over fewer than ten atoms.", "run_times": ["r²SCAN and HSE06 on the channel's crystal (8 atoms): 8 s on 16 vCPUs (Intel Xeon).", "melt, quench and vibrations of the glass with PET-MAD, 6 runs (100 atoms): 1,351 to 2,062 s each on 4 vCPUs (AMD EPYC).", "r²SCAN relaxation of the glass in the DFT code, 6 runs (100 atoms): 191 to 629 s each on 16 vCPUs (AMD EPYC, Intel Xeon).", "levels of the glass in the DFT code, once with HSE06 and twice with dielectric-dependent PBE0, 6 runs (100 atoms): 270 to 634 s each on 16 vCPUs (AMD EPYC, Intel Xeon).", "melt and quench of the insulator on the channel with PET-MAD, 10 runs (270 atoms): 834 to 1,866 s each on 16 vCPUs (AMD EPYC, Intel Xeon).", "r²SCAN relaxation of the stack in the DFT code, 10 runs (366 atoms): 255 to 472 s each on 16 vCPUs (AMD EPYC, Intel Xeon)."]}